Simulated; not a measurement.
{"formula": "Sr3OsO6", "space_group": "P-1", "property": "dielectric response", "method": {"name": "PBEsol+U (U = 2.5 eV on Os) perturbation theory, at 0 K", "program": "dft", "known_error": "In our tests of PBEsol on magnetic insulators, nearly all with a U, the electronic permittivity was typically 17% above the measured one (17 crystals, whose mean errors ran from 5 to 40%), and the static one typically 15% off, mostly too high, and at worst by about 43% (19, many measured at room temperature), but no tested crystal had a moment on a 4d or 5d metal."}, "notes": ["HSE06, or a U, can also open a gap in a crystal that is really a metal, and an insulator's response then doesn't apply to it.", "The remaining notes are on the crystal's structure and ground state.", "Without a U, r²SCAN can turn an insulating oxide or halide with moments into a metal.", "The magnetic orders were compared without spin–orbit coupling, which is strong on Os, and can change which is lowest.", "r²SCAN can give a metal moments that are too large, or that the real one lacks, and can choose the wrong order."], "caution": "Some of these results are doubtful; see the notes after them.", "values": {"static_permittivity": null, "electronic_permittivity": null, "ionic_permittivity": null, "refractive_index": null, "principal_refractive_indices": null, "birefringence": null, "reflectance_below_the_gap": null, "electronic_polarisability_Å3_per_formula_unit": null, "static_permittivity_tensor": null, "electronic_permittivity_tensor": null, "born_charges_e": null, "infrared_active_frequencies_cm-1": null, "permittivity_that_each_adds": null, "other_optical_frequencies_cm-1": null, "highest_polar_longitudinal_frequency_cm-1": null}, "structure": {"cell": {"a": 5.825, "b": 5.846, "c": 5.914, "alpha": 90.05, "beta": 118.63, "gamma": 119.01}, "sites": [["Sr", "1a", 0, 0, 0], ["Sr", "2i", 0.4953, 0.2598, 0.7248], ["Os", "1g", 0, 0.5, 0.5], ["O", "2i", 0.0238, 0.7999, 0.362], ["O", "2i", 0.0687, 0.6798, 0.816], ["O", "2i", 0.4542, 0.6741, 0.6787]], "relaxed_in": "r²SCAN", "starting_structure": "a calculated one from the Open Quantum Materials Database"}, "ground_state": {"method": "r²SCAN", "program": "dft", "energy_above_hull_meV_per_atom": 30, "magnetic_order": "antiferromagnetic"}, "notes_on_the_results": {"notes": ["No permittivity is given. In r²SCAN the gap is under 0.3 eV, so the crystal was relaxed again in PBEsol+U, with a U of 2.5 eV on Os. These results are for that crystal, and the structure that is given is the one from which it began. The new cell is 1.6% smaller, and its gap on the k-mesh is 0.01 eV. In PBEsol+U the crystal has no gap, so it screens a steady field completely.", "The crystal has no gap in r²SCAN, and a separate run found one of 1.04 eV in HSE06. That gap is without spin–orbit coupling, which could narrow or close it.", "The remaining notes are on the crystal's structure and ground state.", "The crystal lies 30 meV per atom above another structure of this formula, one built by analogy with a form of Sr₃TeO₆, in space group P-1 too but with its atoms arranged differently."]}, "run_times": {"this_property": ["PBEsol+U single point, 10 runs (20 atoms, spin-polarised): from 9 s (24 k-points, light settings) to 21 s (36 k-points) on 4 vCPUs (AMD EPYC), summing to 2.5 min.", "PBEsol+U single point (20 atoms, 336 k-points, spin-polarised): 52 s on 16 vCPUs (AMD EPYC).", "PBEsol+U search for the lowest filling of the orbitals, 2 runs (20 atoms, 8 k-points, spin-polarised, light settings): 7 to 41 s each on 4 vCPUs (AMD EPYC).", "PBEsol+U relaxation (20 atoms, 150 k-points, spin-polarised, 7 steps): 36 s on 16 vCPUs (AMD EPYC).", "PBEsol+U single point with band energies, 2 runs (20 atoms, 336 k-points, spin-polarised): 28 s (bands at 29 k-points) and 71 s (bands at 427 k-points) on 16 vCPUs (AMD EPYC).", "Together these used 63 vCPU-minutes."]}}